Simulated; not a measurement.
{"formula": "Ba6Cu2In", "space_group": "Immm", "property": "electric field gradients and quadrupole couplings", "method": {"name": "r²SCAN", "program": "dft", "known_error": "In our tests on 74 crystals, 83 quadrupole couplings of various elements lay typically 10% from the measured ones, and within 25% four times in five, though small ones can be far off."}, "notes": ["The gradients are for atoms at rest. Vzz is the tensor's principal value of largest size. A coupling is the size of eQVzz/h, for the isotope's tabulated quadrupole moment Q (Stone, IAEA, INDC(NDS)-0833, 2021). A site's number counts its element's sites in the structure's order.", "Spin–orbit coupling is left out, which can move the gradients at and beside In. In our tests it moved some heavy elements' by next to nothing, and Bi's in Bi₂Se₃ by over half."], "structure": {"cell": {"a": 10.8, "b": 11.801, "c": 11.77}, "sites": [["Ba", "8l", 0, 0.3144, 0.2444], ["Ba", "8m", 0.1883, 0, 0.1655], ["Ba", "8n", 0.2784, 0.3258, 0], ["Cu", "4g", 0, 0.1752, 0], ["Cu", "4i", 0, 0, 0.3977], ["In", "2b", 0, 0.5, 0.5], ["In", "2d", 0.5, 0, 0.5]], "relaxed_in": "r²SCAN", "starting_structure": "a calculated one from the Alexandria database"}, "values": {"sites": {"Ba1": {"Vzz_1e21_V_per_m2": 7.25, "asymmetry": 0.62, "isotope": "137Ba", "quadrupole_coupling_size_MHz": 41.4, "highest_NQR_line_MHz": 22.0}, "Ba2": {"Vzz_1e21_V_per_m2": 4.17, "asymmetry": 0.67, "isotope": "137Ba", "quadrupole_coupling_size_MHz": 23.8, "highest_NQR_line_MHz": 12.8}, "Ba3": {"Vzz_1e21_V_per_m2": 5.97, "asymmetry": 0.52, "isotope": "137Ba", "quadrupole_coupling_size_MHz": 34.1, "highest_NQR_line_MHz": 17.8}, "Cu1": {"Vzz_1e21_V_per_m2": 2.36, "asymmetry": 0.17, "Vzz_axis": "along c", "isotope": "63Cu", "quadrupole_coupling_size_MHz": 12.5, "highest_NQR_line_MHz": 6.3}, "Cu2": {"Vzz_1e21_V_per_m2": 1.87, "asymmetry": 0.27, "Vzz_axis": "along a", "isotope": "63Cu", "quadrupole_coupling_size_MHz": 9.94, "highest_NQR_line_MHz": 5.03}, "In1": {"Vzz_1e21_V_per_m2": 4.4, "asymmetry": 0.48, "isotope": "115In", "quadrupole_coupling_size_MHz": 82.0, "highest_NQR_line_MHz": 13.4}, "In2": {"Vzz_1e21_V_per_m2": 5.17, "asymmetry": 0.7, "isotope": "115In", "quadrupole_coupling_size_MHz": 96.5, "highest_NQR_line_MHz": 15.4}}}, "ground_state": {"method": "r²SCAN", "program": "dft", "energy_above_hull_meV_per_atom": 53, "magnetic_order": "none"}, "notes_on_the_results": {"notes": ["By Löwdin's projections, Cu1's d orbitals hold 9.80 electrons, and dxy + dx²−y² − (dxz + dyz)/2 − dz² is +0.01, with z along the axis of Vzz; Cu2's d orbitals hold 9.80 electrons, and dxy + dx²−y² − (dxz + dyz)/2 − dz² is 0.00, with z along the axis of Vzz. These counts move charge from anions to cations, so they compare only between sites with like neighbours, and to about 0.03 electron. A positive imbalance makes Vzz more positive, but uneven p orbitals, which aren't counted, often outweigh it.", "At Ba1, Ba2, Ba3, In1 and In2, a coarser mesh of k-points may change the gradient by up to a quarter, or by 0.04 × 10²¹ V/m² where it is small."]}, "run_times": {"this_property": ["r²SCAN single point with electric field gradients, 2 runs (18 atoms): 43 s (5×5×5 k-mesh) and 58 s (256 k-points) on 16 vCPUs (Intel Xeon).", "r²SCAN single point (18 atoms, 5×5×5 k-mesh): 37 s on 16 vCPUs (Intel Xeon).", "Together these used 37 vCPU-minutes."]}}